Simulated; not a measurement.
{"formula": "ScZr2Ni4Ge4", "space_group": "Immm", "property": "orbital make-up of the electronic states", "method": {"name": "r²SCAN, with Löwdin's projections of the states", "program": "our DFT code", "known_error": "In our tests on 61 crystals, our DFT code and VASP agreed within 0.05 eV on a centre and 1 point on a share nine times in ten, but another choice of orbitals often changes a share by 10 to 60% of itself, and typically moves a centre by 0.1 eV, or by 0.3 for an early metal's d and 0.7 for a metal's p."}, "notes": ["Our DFT code projects the states on free atoms' orbitals, made orthogonal by Löwdin's method, and our own script averages over energy, so counts and shares are approximate.", "A shell's centre is the mean energy of the middle 80% of its filled states, over all its element's atoms, and its marks are the means around their 10% and 90% points. Its count includes its share of the bonds, so a formally empty shell has one too.", "Energies are from the Fermi level, and states are counted down to −12 eV, or −17 for Sc 3d, Zr 4d, Ge 4s and Ge 4p. A shell may have gaps between its marks, so its centre is a mean and needn't be a level. Weight in a distant band can pull a mark far out, and the centre too.", "Densities of states are of both spins, and are converged to about 5%, except beside narrow peaks and in dips. Those at the Fermi level are averaged over about 0.1 eV, so beside a steep edge they take in its tail.", "The rest of the states lies in shells that aren't named, such as most elements' outer s, or in no orbital, as between the atoms. Most metals' empty p shells aren't projected on, so their neighbours' counts and shares take in part of that weight.", "The d shell of Sc is wide enough to take in part of the neighbours' states, so its weight in the filled states and at the Fermi level can be too high."], "structure": {"cell": {"a": 3.918, "b": 6.509, "c": 12.937}, "sites": [["Sc", "2a", 0, 0, 0], ["Zr", "4j", 0.5, 0, 0.372], ["Ni", "8l", 0, 0.3001, 0.3219], ["Ge", "4h", 0, 0.1993, 0.5], ["Ge", "4i", 0, 0, 0.2131]], "relaxed_in": "r²SCAN", "starting_structure": "a calculated one from the Open Quantum Materials Database"}, "values": {"filled_shells": {"Sc 3d": {"electrons_per_atom": 2.0, "centre_eV": -2.14, "lower_mark_eV": -6.5, "upper_mark_eV": -0.2}, "Zr 4d": {"electrons_per_atom": 3.1, "centre_eV": -2.73, "lower_mark_eV": -7.2, "upper_mark_eV": -0.6}, "Ni 3d": {"electrons_per_atom": 8.9, "centre_eV": -2.19, "lower_mark_eV": -3.8, "upper_mark_eV": -1.0}, "Ge 4s": {"electrons_per_atom": 1.4, "centre_eV": -9.46, "lower_mark_eV": -10.9, "upper_mark_eV": -5.5}, "Ge 4p": {"electrons_per_atom": 3.2, "centre_eV": -3.56, "lower_mark_eV": -6.0, "upper_mark_eV": -1.0}}, "states_at_the_fermi_level_per_eV_per_atom": 0.55, "mean_states_per_eV_per_atom_in_ranges_from_the_fermi_level": {"−1.5 to 0 eV": 0.8, "−0.3 to 0 eV": 0.56, "0 to 0.3 eV": 0.43, "0 to 1.5 eV": 0.44}, "shares_at_the_fermi_level_percent": {"Ni 3d": 48, "Ge 4p": 17, "Zr 4d": 16, "Sc 3d": 14, "Ge 4s": 1, "the rest": 3}, "states_at_the_fermi_level_per_eV_per_atom_of_its_element": {"Sc 3d": 0.85, "Zr 4d": 0.5, "Ni 3d": 0.74, "Ge 4s": 0.012, "Ge 4p": 0.26}}, "ground_state": {"method": "r²SCAN", "program": "our DFT code", "energy_above_hull_meV_per_atom": 0, "magnetic_order": "none"}, "notes_on_the_results": {"notes": ["Within 1.5 eV of the Fermi level the density of states, per eV and atom and averaged over about 0.1 eV, is highest (1.53) at −1.35 eV. Within 1.5 eV of the Fermi level it is lowest (0.29) at +0.65 eV."]}, "run_times": {"this_property": ["Our DFT code, r²SCAN single point with density of states (11 atoms, 10×10×10 k-mesh, 18×18×18 k-mesh for the density of states): 77 s on 16 vCPUs (AMD EPYC)."]}}